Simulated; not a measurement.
{"formula": "NaSmTe2", "space_group": "R-3m", "property": "phonon spectrum", "method": {"name": "harmonic phonons by finite displacements in r²SCAN+rVV10", "program": "Our DFT code for the forces and phonopy 4.13 for the interpolation, with our own scripts for the force constants and sums", "known_error": "In our tests of r²SCAN on insulators without moments, the highest optical frequency at Γ, without any longitudinal shift, was typically 1.3% from the measured one (91 crystals) and the entropy at 298 K 1.2% (62), with nine in ten within about 6 and 4%, but one soft polar mode was 30% too low."}, "notes": ["The force constants are from frozen waves at 8 distinct wavevectors, on a superlattice that is at least 17 Å across.", "The LO–TO splitting is from Born charges and ε∞ found by perturbation theory in our DFT code with r²SCAN.", "The optical frequencies at Γ are without the shift of the longitudinal modes.", "The sums over the modes are given whether or not the crystal survives to each temperature, and leave out anharmonicity and thermal expansion.", "The sums also lack the part of the 4f electrons that are held in the core.", "An instability between the calculated wavevectors could be missed, as could a weak one to a uniform strain.", "The Debye temperature is that of a Debye spectrum with the same mean frequency, and can lie far from the usual one, which rests on the sound waves.", "The dispersion's lines are in the reciprocal axes of the conventional cell, and run from Γ up to the wave that doubles the primitive cell. A point with * is interpolated, which is least sure for the lowest branches, and can make a real mode imaginary. At ζ = 0 the longitudinal modes have their shift for that direction.", "Wavevectors q are in the reciprocal axes of the conventional cell.", "Our tests of these vibrations against measurement had no crystal with a partly filled 4f shell in the core.", "The values leave out spin–orbit coupling.", "The remaining notes are on the crystal's structure and ground state.", "Sm is calculated as trivalent, with its 4f electrons held in the core, so their moment and levels are left out. Its PAW file is pslibrary's, regenerated with an added f projector that was set by agreement with VASP.", "Sm's empty 4f level may really lie below the conduction band, and narrow the gap.", "The gap in r²SCAN+rVV10 is typically 20 to 30% too narrow, by our tests.", "With spin–orbit coupling a gap in r²SCAN+rVV10 is usually too narrow, so it needn't be nearer the real one than the gap without.", "The ground state's values with spin–orbit coupling are our DFT code's without it, plus the changes that VASP finds in r²SCAN, since our DFT code can't add it with our PAW files that hold 4f electrons in the core."], "caution": "The crystal's structure or ground state is in some doubt; see the notes after the results.", "structure": {"cell": {"a": 4.469, "c": 22.27}, "sites": [["Na", "3a", 0, 0, 0], ["Sm", "3b", 0, 0, 0.5], ["Te", "6c", 0, 0, 0.2467]], "relaxed_in": "r²SCAN+rVV10", "starting_structure": "a calculated one from the Materials Project"}, "values": {"has_imaginary_modes": false, "highest_frequency_cm-1": 184, "optical_frequencies_at_gamma_cm-1": [95, 95, 97, 97, 119, 128, 128, 135, 162], "highest_longitudinal_frequency_at_gamma_cm-1": 184, "frequencies_at_zone_boundary_cm-1": {"q = (0, 0, 3/2)": [30, 30, 46, 80, 80, 104, 105, 105, 130, 130, 165, 183], "q = (0, 1/2, 1)": [45, 51, 70, 95, 96, 99, 109, 120, 132, 136, 142, 162], "q = (1/2, 0, 1/2)": [55, 56, 80, 83, 99, 105, 107, 120, 131, 140, 144, 148]}, "dispersion_cm-1": {"(ζ, 0, 0)": {"ζ = 0": [0, 0, 0, 95, 95, 97, 108, 119, 128, 135, 162, 176], "ζ = 3/8*": [51, 53, 72, 83, 100, 107, 107, 115, 132, 137, 144, 160], "ζ = 3/4": [32, 38, 57, 94, 99, 103, 113, 130, 132, 137, 138, 150], "ζ = 9/8*": [32, 34, 45, 80, 91, 106, 106, 115, 129, 133, 158, 174], "ζ = 3/2": [45, 51, 70, 95, 96, 99, 109, 120, 132, 136, 142, 162]}, "(ζ, ζ, 0)": {"ζ = 0": [0, 0, 0, 95, 95, 97, 108, 119, 128, 135, 162, 176], "ζ = 1/6*": [38, 50, 65, 90, 92, 106, 109, 123, 133, 134, 146, 162], "ζ = 1/4": [48, 62, 68, 95, 101, 107, 114, 122, 134, 136, 142, 147], "ζ = 1/3*": [52, 72, 72, 91, 100, 110, 111, 127, 132, 139, 142, 143], "ζ = 1/2": [45, 51, 70, 95, 96, 99, 109, 120, 132, 136, 142, 162]}, "(0, 0, ζ)": {"ζ = 0": [0, 0, 0, 95, 95, 97, 97, 119, 128, 128, 160, 184], "ζ = 3/8*": [11, 11, 16, 90, 90, 101, 101, 117, 128, 128, 161, 184], "ζ = 3/4*": [21, 21, 31, 85, 85, 104, 104, 112, 129, 129, 163, 184], "ζ = 9/8*": [28, 28, 42, 81, 81, 105, 105, 106, 130, 130, 164, 183], "ζ = 3/2": [30, 30, 46, 80, 80, 104, 105, 105, 130, 130, 165, 183]}}, "density_of_states": {"bin_width_cm-1": 10, "percent_of_modes": [0, 0, 1, 3, 7, 6, 5, 4, 5, 12, 12, 9, 7, 15, 10, 4, 2, 1, 0]}, "mean_frequency_cm-1": 104, "mean_frequency_by_element_cm-1": {"Na": 130, "Sm": 96, "Te": 95}, "debye_temperature_of_the_mean_frequency_K": 200, "widest_gap_cm-1": 0, "zero_point_energy_meV_per_atom": 19.4, "vibrational_free_energy_meV_per_atom": {"50 K": 18, "100 K": 11, "200 K": -18, "298 K": -58, "600 K": -227, "1000 K": -510}, "vibrational_entropy_J_per_K_mol_atoms": {"50 K": 7.4, "100 K": 19.2, "200 K": 34.7, "298 K": 44.3, "600 K": 61.6, "1000 K": 74.2}, "isochoric_heat_capacity_J_per_K_mol_atoms": {"50 K": 12.7, "100 K": 20.5, "200 K": 23.7, "298 K": 24.4, "600 K": 24.8, "1000 K": 24.9}, "isochoric_specific_heat_at_298_K_J_per_g_K": 0.227, "mean_on_site_force_constant_N_per_m": {"Na": 24, "Sm": 96, "Te": 76}, "rms_displacement_along_one_axis_at_298_K_Å": {"Na": 0.156, "Sm": 0.108, "Te": 0.106}, "rms_displacement_along_one_axis_at_0_K_Å": {"Na": 0.077, "Sm": 0.039, "Te": 0.04}, "rms_displacement_by_axis_at_298_K_Å": {"Na": {"c": 0.148, "perpendicular to c": 0.159}, "Sm": {"c": 0.122, "perpendicular to c": 0.1}, "Te": {"c": 0.109, "perpendicular to c": 0.105}}}, "ground_state": {"method": "r²SCAN+rVV10", "program": "our DFT code", "energy_above_hull_meV_per_atom": 0, "magnetic_order_without_4f_moments": "none"}, "notes_on_the_results": {"notes": ["The zone's boundary is listed only where a wave doubles the cell. The softest mode there has 56% of its kinetic energy on Te and 44% on Sm, and moves the atoms mostly perpendicular to c. Sm moves furthest.", "The spectrum has no gap wider than 6 cm⁻¹.", "The remaining notes are on the crystal's structure and ground state.", "The ground state's band edges weren't searched for again with spin–orbit coupling, so its gap with that may be too wide."]}, "run_times": {"this_property": ["Our DFT code, r²SCAN+rVV10 single point, 7 runs (4 atoms, 256 k-points): 14 to 27 s each on 4 vCPUs (AMD EPYC), summing to 2.5 min.", "Our DFT code, r²SCAN+rVV10 single point, 27 runs: from 12 s (8 atoms, 128 k-points) to 34 s (16 atoms, 64 k-points) on 16 vCPUs (AMD EPYC), summing to 11 min.", "Our DFT code, r²SCAN DFPT permittivity and Born charges with their ground state (4 atoms, 108 k-points, 864-point k-mesh for the field's response in a reduced basis, 1,176-point k-mesh for the sum of the electric susceptibility): 4.5 min on 4 vCPUs (AMD EPYC).", "phonopy, phonon spectrum and thermal properties from given force constants (4 atoms): 1 s on 4 vCPUs (AMD EPYC).", "phonopy, phonon density of states from given force constants (4 atoms): 1 s on 4 vCPUs (AMD EPYC).", "phonopy, phonon dispersion from given force constants (4 atoms): 2 s on 4 vCPUs (AMD EPYC).", "Together these used 3.3 vCPU-hours."]}}